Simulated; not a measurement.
{"formula": "HfNb2C2", "space_group": "Immm", "property": "vacancy", "of": {"defect": "Nb vacancy", "charge": 0}, "method": {"name": "r²SCAN supercell, relaxed in a fixed cell", "program": "dft", "known_error": "In 25 pure metals the vacancy's energy was 0.3 eV from the measured one on average and up to 1.1 eV off; no alloy or metallic compound was checked, and of magnetic compounds only two oxides, whose O vacancies were 0.3 and 0.9 eV too high."}, "notes": ["It is in a supercell of 50 atoms that repeats every 9.3 Å.", "In the compound the chemical potential of Nb is at most its element's, and wherever it is lower, the vacancy costs less by as much.", "The values leave out spin–orbit coupling."], "structure": {"cell": {"a": 3.224, "b": 4.368, "c": 9.864}, "sites": [["Hf", "2a", 0, 0, 0], ["Nb", "4i", 0, 0, 0.3148], ["C", "4j", 0.5, 0, 0.1655]], "relaxed_in": "r²SCAN", "starting_structure": "a calculated one from the Alexandria database"}, "values": {"formation_energy_with_its_atom_put_in_its_element_eV": 4.86, "the_same_with_no_atom_moved_eV": 5.48, "element_as": "bcc Nb (space group Im-3m)", "change_of_net_moment_muB": 0.0}, "ground_state": {"method": "r²SCAN", "program": "dft", "energy_above_hull_meV_per_atom": 45, "magnetic_order": "none"}, "notes_on_the_results": {"notes": ["Relaxing moves the nearest atoms: 4 C by 0.07 Å outwards on average.", "A learned potential (PET-OMat) gave DFT its first guess, and found no other low minimum by pushing the atoms around this vacancy."]}, "run_times": {"this_property": ["The learned potential PET-OMat, relaxations of a supercell with a vacancy (49 atoms, 1 defect position): 23 s on 16 vCPUs (AMD EPYC).", "r²SCAN relaxation in a fixed cell, 2 runs (3×3×3 k-mesh): 41 s (49 atoms, 5 steps) and 53 s (50 atoms, 4 steps) on 16 vCPUs.", "r²SCAN single point, 3 runs: from 23 s (5 atoms, 270 k-points) to 3.7 min (49 atoms, 3×3×3 k-mesh) on 4 vCPUs, summing to 6.2 min.", "r²SCAN single point (49 atoms, 3×3×3 k-mesh, spin-polarised): 5 s on one H100 GPU.", "r²SCAN single point (49 atoms, 240 k-points): 5.4 min on 16 vCPUs (Intel Xeon).", "r²SCAN single point (5 atoms, 2,400 k-points): 1.7 min on 4 vCPUs (Intel Xeon).", "Together these used 2.5 vCPU-hours and 5 s of an H100.", "Its runs, timed or not, include those on the perfect crystal, but not any shared ones behind its element's energy."]}}